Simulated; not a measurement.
{"formula": "EuIn2", "space_group": "P6_3/mmc", "property": "optical response and colour of a metal", "method": {"name": "r²SCAN", "program": "dft", "known_error": "In our tests on 21 metals, its reflectance near 633 nm missed the measured one by 4 percentage points in the median, but by 19 to 28 in copper, TiN and AuAl₂, and in an earlier test by 38 in VN."}, "notes": ["The spectrum is that of independent particles, without local fields or spin–orbit coupling. The free electrons' damping isn't calculated, but taken as 0.1 eV. The transitions between bands are smeared by 0.1 eV, and their lifetimes, which would smooth peaks and dips, are left out.", "A reflectance is a flat surface's at normal incidence, and the colour is that of its mirror reflection in daylight. They and ε are means over polarisations. The film is free-standing and has that mean ε, and the sunlight is AM1.5G. The sphere is far smaller than the wavelength, and a value for a range is a mean over photon energy. The dip is the lowest clear local minimum from 390 to 750 nm, and its place is only rough.", "These are the figures of the magnetic order that is given, and can change much with that order. The plasma energy and colour can be far off if the moments are false. r²SCAN misplaces the f levels of Eu, so the transitions from or to them are unreliable.", "The lowest plasmon is taken as the first energy at which ε₁ rises through zero with an ε₂ under 2, or under 5 if that zero is sharp. The strongest peak of energy loss can lie far higher. Over 8 eV ε₁ often grazes zero, so the plasmon can be many eV wide, and another zero could have counted. Its energy hasn't been tested against measurement.", "The remaining notes are on the crystal's structure and ground state.", "r²SCAN puts Eu's filled 4f levels too high, which narrows the gap of a compound of divalent Eu or closes it, and its volume can be 5% too small.", "r²SCAN can choose the wrong magnetic order in a metal."], "caution": "The crystal's structure or ground state is in some doubt; see the notes after the results.", "values": {"unscreened_plasma_energy_of_free_electrons_eV": 1.79, "least_unscreened_plasma_energy_over_polarisations_eV": 1.33, "polarisation_of_plasmon_and_onset": "across c", "lowest_plasmon_eV": 11.37, "interband_onset_eV": null, "reflectance_percent": {"450 nm": 57, "550 nm": 65, "633 nm": 65, "650 nm": 64}, "permittivity_at_633_nm": {"ε1": 4.4, "ε2": 47}, "dip_in_reflectance": {"wavelength_nm": 420, "reflectance_percent": 56}, "interband_ε2": {"0.5 eV": 18, "0.75 eV": 20, "1 eV": 17, "1.25 eV": 17, "1.5 eV": 22, "2 eV": 45, "3 eV": 16, "5 eV": 4.2}, "colour_CIELAB": {"L*": 84, "a*": -1, "b*": 6, "C*": 6}, "sunlight_absorbed_by_an_opaque_piece_percent": 44, "daylight_through_a_10_nm_film_percent": 14, "width_of_hyperbolic_range_eV": 0.0, "absorption_of_a_small_sphere_in_water_um2_per_um3": {"400 to 700 nm": 12, "700 to 1350 nm": 2.4}, "mean_interband_ε2_from_800_to_2500_nm": 19}, "structure": {"cell": {"a": 4.989, "c": 7.838}, "sites": [["Eu", "2b", 0, 0, 0.25], ["In", "4f", "1/3", "2/3", 0.0453]], "relaxed_in": "r²SCAN", "starting_structure": "a measured one from the Crystallography Open Database"}, "ground_state": {"method": "r²SCAN", "program": "dft", "energy_above_hull_meV_per_atom": 0, "magnetic_order": "ferromagnetic"}, "notes_on_the_results": {"notes": ["The free electrons' plasma energy is 1.79 eV (2.0 across c and 1.3 along c). The plasmon is given for light polarised across c, where the crystal conducts best. That polarisation's ε₁ first rises through zero at 0.28 eV, but with an ε₂ of 29 that is too damped to count as a plasmon. The lowest zero that is sharp, or has little loss, is the plasmon at 11.37 eV.", "Up to 8 eV, the mean ε₂ of the transitions between bands has local peaks of 20 at 0.8 eV, 48 at 1.9 eV and 2.1 at 7.5 eV. For light polarised across c, the ε₂ of the transitions between bands is already over 1 at 0.3 eV, the lowest energy that is looked at, so no onset is given. A clear window, in which it stays under 1 just above the plasmon, is looked for only where the plasmon lies under 5 eV.", "At 633 nm, by axis, ε is 7.7 + 39i across c and −2.1 + 63i along c. Depending on the polarisation, it reflects 62% across c and 71% along c, a contrast of 9 points.", "The absorption of a small sphere of it in water has no strong, clear peak between 0.5 and 5 eV, but rises to 113 μm² per μm³ by 5 eV. The sphere's plasmon needs ε₁ near −3.5 and a small ε₂.", "From 1.96 eV to 2.09 eV, ε₁ is negative for one polarisation and positive for another. But to count as hyperbolic it has to be larger in size than ε₂ in both, and no such range is 0.05 eV wide. Within that stretch it comes nearest at 1.99 eV, where ε is 5.6 + 39i across c and −8.7 + 59i along c.", "The remaining notes are on the crystal's structure and ground state.", "Learned potentials relaxed some other structures of this formula and put them higher, and DFT didn't calculate them, so one may still be lower."]}, "run_times": {"this_property": ["r²SCAN single point with independent-particle optics (6 atoms, 800 k-points, 71 empty bands, spin-polarised): 22 min on 4 vCPUs (AMD EPYC)."]}}